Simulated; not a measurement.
{"formula": "Ba3Sn2", "space_group": "P4_32_12", "property": "spin–orbit splittings at the band edges", "method": {"name": "r²SCAN with spin–orbit coupling", "program": "dft", "known_error": "In our tests on 11 semiconductors with no atom heavier than tellurium, r²SCAN's split-off energies were typically 5% under the measured ones (in Carrier and Wei, arXiv:cond-mat/0403409), while its gaps are usually too narrow, and its spin splittings have had only one test against measurement (Sakano et al., arXiv:1205.3005)."}, "notes": ["The bands, and so the gap, were made self-consistent with spin–orbit coupling, with no atom moved.", "Coordinates of k are in the reciprocal axes of the conventional cell."], "values": {"r²SCAN_gap_without_the_coupling_eV": 0.64, "r²SCAN_gap_with_the_coupling_eV": 0.61, "valence_top_at": "near k = (0.34, 0.34, 0)", "conduction_bottom_at": "near k = (0.17, 0, 0)", "valence_spin_splitting_meV": 17, "conduction_spin_splitting_meV": 18}, "structure": {"cell": {"a": 6.68, "c": 18.021}, "sites": [["Ba", "4a", 0.1765, 0.1765, 0], ["Ba", "8b", 0.0834, 0.3411, 0.386], ["Sn", "8b", 0.0851, 0.1723, 0.7974]], "relaxed_in": "r²SCAN", "starting_structure": "a calculated one from the Materials Project"}, "ground_state": {"method": "r²SCAN", "program": "dft", "energy_above_hull_meV_per_atom": 0, "magnetic_order": "none"}, "notes_on_the_results": {"notes": ["Without the coupling, neither edge is a threefold level that lies clear of the other bands, so no split-off energy is given.", "Spins at the valence edge: the band's two branches lie 17 meV apart. The edge is a valley away from the k-points at which time reversal makes them meet, so it has no linear coefficient.", "Spins at the conduction edge: the band's two branches lie 18 meV apart. The edge lies 0.157 Å⁻¹ from Γ, where time reversal makes them meet, and 138 meV lower than the band there. That is more than the splitting, so the edge has been moved by something else, and no linear coefficient describes it. Close to Γ the band's branches part by 2αk, with α of 0.13 eV Å along [0 0 1] and under 0.05 across it, which doesn't count as the edge's.", "The remaining notes are on the crystal's structure and ground state.", "At its size, the gap in r²SCAN is typically 20 to 40% too narrow, by our tests, and can be under half the real one."]}, "run_times": {"this_property": ["r²SCAN+SOC single point with band energies (20 atoms, 16 k-points, with a search for the band edges over many further k-points): 3.4 min on 16 vCPUs (AMD EPYC)."]}}